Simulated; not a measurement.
{"formula": "CaRuF6", "space_group": "P312", "property": "Mössbauer parameters", "of": {"nucleus": "99Ru"}, "method": {"name": "r²SCAN", "program": "dft", "known_error": "In our tests its isomer shifts missed 11 measured ones by 0.06 mm/s on average, of a range of 1.9."}, "notes": ["The parameters are for atoms at rest. Velocities are for the γ ray of 89.4 keV. The coupling is eQVzz, for the excited level's tabulated quadrupole moment Q of +231 mb (Stone, IAEA, INDC(NDS)-0833, 2021).", "The hyperfine field rests on the calculated magnetic order, leaves out its orbital and dipolar parts, which can be as large, and isn't given as a value. In our tests on two oxides, with parallel spins, it was 0.9 and 2.9 times the measured one.", "The isomer shift is against Ru metal, from the density at the nucleus by a straight line that is fitted to the measured shifts of 11 sites. Four of those are complex ions, which we calculated in salts of our own choice. We haven't compared this nucleus's calculated couplings with measured ones.", "The gradients are those of the magnetic state, whose order, uneven filling of the orbitals or slight distortion can give a site a gradient or an asymmetry that the structure's symmetry forbids.", "The gradient at Ru depends on how its open d shell is filled, which spin–orbit coupling, left out here, can change. In our tests on four salts of Fe with nearly degenerate d orbitals, the splittings were mostly 1.6 to 3 times too large.", "The remaining notes are on the crystal's structure and ground state.", "r²SCAN can choose the wrong magnetic order, or give one to a crystal that really has none."], "caution": "The crystal's structure or ground state is in some doubt; see the notes after the results.", "values": {"sites": {"Ru": {"isomer_shift_mm_per_s": -0.33, "quadrupole_coupling_mm_per_s": 1.92, "Vzz_1e21_V_per_m2": 24.8, "asymmetry": 0.05, "Vzz_axis": "at 43° to its shortest bond (to F)", "contact_hyperfine_field_T": null}}}, "structure": {"cell": {"a": 5.152, "c": 5.043}, "sites": [["Ca", "1a", 0, 0, 0], ["Ru", "1d", "1/3", "2/3", 0.5], ["F", "6l", 0.0351, 0.366, 0.2721]], "relaxed_in": "r²SCAN", "starting_structure": "a calculated one from the Alexandria database"}, "ground_state": {"method": "r²SCAN", "program": "dft", "energy_above_hull_meV_per_atom": 0, "magnetic_order": "antiferromagnetic", "kind_of_order_is_decided_in_this_method": false}, "notes_on_the_results": {"notes": ["At Ru the calculation gives a contact hyperfine field of size 42.8 T.", "By Löwdin's projections, Ru's d orbitals hold 5.82 electrons, and dxy + dx²−y² − (dxz + dyz)/2 − dz² is +0.71, with z along the axis of Vzz. These counts move charge from anions to cations, so they compare only between sites with like neighbours, and to about 0.03 electron. A positive imbalance makes Vzz more positive, but uneven p orbitals, which aren't counted, often outweigh it.", "The remaining notes are on the crystal's structure and ground state.", "The magnetic order is undecided, since the lowest states are too close to rank with confidence.", "In its magnetic order, a distortion strains the crystal by up to 0.9% and shifts atoms by up to 0.03 Å, which is averaged out in the structure that is given.", "Without a U, the gap in r²SCAN of a compound with moments on an open d shell can be several times too narrow.", "The ground state leaves out spin–orbit coupling, which is strong on Ru, and can change or remove the moments, and with them the order and any gap."]}, "run_times": {"this_property": ["r²SCAN single point with electric field gradients (32 atoms, 128 k-points, spin-polarised): 2.6 min on 16 vCPUs (AMD EPYC).", "r²SCAN single point (32 atoms, 128 k-points, spin-polarised): 2.9 min on 16 vCPUs (AMD EPYC).", "Together these used 89 vCPU-minutes."]}}